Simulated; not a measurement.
{"formula": "SnO2", "space_group": "P4_2/mnm", "property": "a first look at the phonon spectrum and its stability", "method": {"name": "harmonic phonons in a learned potential, starting from the crystal as relaxed in r²SCAN", "program": "the learned potential PET-MAD", "settings": {"potential": "PET-MAD"}, "run_in": "PET-MAD", "by_quantity": ["standard entropy: PET-MAD, harmonic, on a structure that the potential relaxed and DFT didn't, at 298 K", "heat capacity: PET-MAD, harmonic, at constant volume, on a structure that the potential relaxed and DFT didn't, at 298 K", "highest phonon at Γ without LO–TO splitting: PET-MAD, harmonic, on a structure that the potential relaxed and DFT didn't"], "in_general": "The potential, and not DFT, relaxes the crystal. Force constants come from moving each atom in a supercell. A potential has no electric fields or spins, so the LO–TO splitting is missing. In PET-MAD, 14 of 217 non-magnetic crystals known at room temperature have imaginary modes, and nine in ten of the stable ones' entropies lie within 8% of measured ones (CRC Handbook; Robie and Hemingway, 1995). The potential gives the forces, and no DFT is run. Our own scripts relax the crystal, and find the force constants and frequencies at the calculated wavevectors. phonopy interpolates, and the scripts sum over its modes."}, "notes": ["Harmonic phonons in the learned potential PET-MAD, which learned r²SCAN, from moving each atom in a supercell at least 13 Å across. The potential itself relaxed the crystal, to 12.09 Å³ per atom, and every value here is for that structure, which DFT didn't relax. The potential has no electric fields, so a polar insulator's LO–TO splitting is missing, and the top of its spectrum may be too low.", "Dispersion: every mode's frequency in cm⁻¹ along three lines from Γ, in the reciprocal axes of the conventional cell, up to the wave that doubles the primitive cell. A point with * is interpolated."], "structure": {"cell": {"a": 4.76, "c": 3.201}, "sites": [["Sn", "2a", 0, 0, 0], ["O", "4f", 0.3059, 0.3059, 0]], "relaxed_in": "r²SCAN", "starting_structure": "a measured one from the Crystallography Open Database"}, "values": {"has_no_imaginary_phonon_by_a_learned_potential": true, "lowest_optical_phonon_at_Γ_(negative_if_imaginary)_by_a_learned_potential_in_cm⁻¹": 114, "highest_phonon_at_Γ_without_the_LO_shift_by_a_learned_potential_in_cm⁻¹": 759, "lowest_phonon_among_the_waves_that_double_the_cell_(negative_if_imaginary)_by_a_learned_potential_in_cm⁻¹": 84, "most_imaginary_phonon_(negative_or_0_if_there_is_none)_by_a_learned_potential_in_cm⁻¹": 0, "top_of_the_phonon_spectrum_by_a_learned_potential_in_cm⁻¹": 761, "mean_phonon_frequency_by_a_learned_potential_in_cm⁻¹": 384, "ratio_of_the_lowest_phonon_gap's_upper_edge_to_its_lower_(1_if_there_is_no_gap)_by_a_learned_potential": 1.23, "zero-point_energy_by_a_learned_potential_in_meV_per_atom": 71.5, "vibrational_entropy_at_298_K_by_a_learned_potential_in_J/(K·mol_of_atoms)": 17.7, "harmonic_heat_capacity_at_298_K_by_a_learned_potential_in_J/(K·mol_of_atoms)": 18.4}, "notes_on_the_results": {"notes": ["Stability: no mode is imaginary at the wavevectors that were calculated, and the interpolation finds none between them, though it can miss a weak instability to a uniform strain.", "At Γ the optical modes are at 114, 151, 238 (×2), 283 (×2), 364, 465 (×2), 466, 568, 599 (×2), 620 and 759 cm⁻¹. The whole spectrum's top is 761 cm⁻¹.", "On the zone's boundary, where a wave doubles the cell, the lowest mode at each point is 84 cm⁻¹ at M, 102 cm⁻¹ at A, 113 cm⁻¹ at X, 127 cm⁻¹ at R and 135 cm⁻¹ at Z. The softest has 90% of its kinetic energy on Sn, and moves the atoms mostly perpendicular to c. Sn moves furthest.", "Branches, with each element's share of their kinetic energy: 10 from 0 to 364 cm⁻¹ (57% Sn, 43% O); 8 from 448 to 761 cm⁻¹ (96% O). The gap between them is 84 cm⁻¹ wide, and the frequency of its upper edge is 1.23 times that of its lower edge.", "The mean frequency is 384 cm⁻¹. By element it is 214 for Sn and 469 for O. At 298 K the root-mean-square displacement along one axis, averaged over all directions, is 0.054 Å for Sn and 0.074 Å for O.", "The zero-point energy is 71.5 meV per atom, and the vibrational free energy, with it, is 48 meV per atom at 298 K, −32 at 600 K and −193 at 1000 K. At 298 K the entropy is 17.7 and the heat capacity at constant volume 18.4 J/(K·mol of atoms), which is 74% of 3R. These leave out anharmonicity, thermal expansion and any part of the electrons or spins.", "Along (ζ, 0, 0), ζ = 0: 0 (×3), 114, 151, 238 (×2), 283 (×2), 364, 465 (×2), 466, 568, 599 (×2), 620, 759; ζ = 1/8*: 25, 46, 49, 121, 150, 240, 252, 281, 289, 363, 454, 465, 479, 566, 587, 602, 648, 760; ζ = 1/4*: 54, 90, 99, 139, 145, 239, 250, 273, 316, 361, 448, 464, 495, 560, 583, 605, 692, 761; ζ = 3/8*: 85, 128, 133, 149, 158, 224, 238, 257, 338, 358, 449, 461, 513, 549, 588, 604, 730, 760; ζ = 1/2: 113 (×2), 156 (×2), 193 (×2), 239 (×2), 350 (×2), 455 (×2), 533 (×2), 597 (×2), 752 (×2).", "Along (ζ, ζ, 0), ζ = 0: as above; ζ = 1/8*: 18, 35, 90, 128, 149, 238, 247, 280, 305, 362, 451, 466, 484, 564, 587, 598, 668, 760; ζ = 1/4*: 46, 74, 140, 161, 161, 203, 239, 272, 342, 359, 448, 468, 502, 553, 595, 598, 731, 757; ζ = 3/8*: 73, 108, 128, 132, 200, 209, 242, 260, 351, 357, 459, 470, 515, 534, 602, 602, 743, 752; ζ = 1/2: 84 (×2), 121 (×2), 226 (×2), 244 (×2), 357 (×2), 470 (×2), 521 (×2), 604 (×2), 739 (×2).", "Along (0, 0, ζ), ζ = 0: as above; ζ = 1/8*: 68 (×2), 119, 140, 180, 236 (×2), 277 (×2), 358, 484 (×2), 563, 571, 598 (×2), 633, 757; ζ = 1/4: 90 (×2), 180, 192, 223 (×2), 242, 264 (×2), 342, 518 (×2), 579, 588 (×2), 635, 680, 745; ζ = 3/8*: 107 (×2), 204 (×2), 225, 248, 258 (×2), 292, 316, 544 (×2), 577 (×2), 588, 638, 683, 726; ζ = 1/2: 135 (×2), 188 (×2), 262 (×2), 277 (×2), 297 (×2), 556 (×2), 576 (×2), 602 (×2), 702 (×2)."]}, "run_times": {"this_calculation": ["The learned potential PET-MAD, relaxation, and finite-displacement phonons in a supercell (192 atoms, 36 displacements): 34 s on 4 vCPUs (AMD EPYC).", "phonopy, phonon spectrum and thermal properties from given force constants (6 atoms): 2 s on 4 vCPUs (AMD EPYC).", "phonopy, phonon dispersion from given force constants (6 atoms): 2 s on 4 vCPUs (AMD EPYC).", "Together these used 2.5 vCPU-minutes."]}}